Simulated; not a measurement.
{"formula": "Au2Ga", "space_group": "P2_1/m", "property": "optical response and colour of a metal", "method": {"name": "r²SCAN", "program": "dft", "known_error": "In our tests on 21 metals, its reflectance near 633 nm missed the measured one by 4 percentage points in the median, but by 19 to 28 in copper, TiN and AuAl₂, and in an earlier test by 38 in VN."}, "notes": ["The spectrum is that of independent particles, without local fields or spin–orbit coupling. The free electrons' damping isn't calculated, but taken as 0.1 eV. The transitions between bands are smeared by 0.1 eV, and their lifetimes, which would smooth peaks and dips, are left out.", "A reflectance is a flat surface's at normal incidence, and the colour is that of its mirror reflection in daylight. They and ε are means over polarisations. The film is free-standing and has that mean ε, and the sunlight is AM1.5G. The sphere is far smaller than the wavelength, and a value for a range is a mean over photon energy.", "r²SCAN puts the filled d bands of Au too high, so any transitions from them begin too low, in a true metal by some tenths of an eV.", "The lowest plasmon is taken as the first energy at which ε₁ rises through zero with an ε₂ under 2, or under 5 if that zero is sharp."], "structure": {"cell": {"a": 5.614, "b": 3.603, "c": 5.635, "beta": 105.03}, "sites": [["Au", "2e", 0.1667, 0.25, 0.4158], ["Au", "2e", 0.1902, 0.25, 0.9203], ["Ga", "2e", 0.5807, 0.25, 0.7599]], "relaxed_in": "r²SCAN", "starting_structure": "a calculated one from the Alexandria database"}, "values": {"unscreened_plasma_energy_of_free_electrons_eV": 6.85, "least_unscreened_plasma_energy_over_polarisations_eV": 6.56, "polarisation_of_plasmon_and_onset": "none, as they are those of the mean ε", "lowest_plasmon_eV": null, "interband_onset_eV": null, "reflectance_percent": {"450 nm": 64, "550 nm": 66, "633 nm": 67, "650 nm": 67}, "permittivity_at_633_nm": {"ε1": -10, "ε2": 20}, "interband_ε2": {"0.5 eV": 76, "0.75 eV": 46, "1 eV": 34, "1.25 eV": 23, "1.5 eV": 19, "2 eV": 19, "3 eV": 9.5, "5 eV": 5.1}, "plasmonic_quality_−ε1/ε2_at_633_nm": 0.53, "colour_CIELAB": {"L*": 85, "a*": 0, "b*": 1, "C*": 1}, "sunlight_absorbed_by_an_opaque_piece_percent": 27, "daylight_through_a_10_nm_film_percent": 22, "width_of_hyperbolic_range_eV": 0.0, "absorption_of_a_small_sphere_in_water_um2_per_um3": {"400 to 700 nm": 16, "700 to 1350 nm": 3.8}, "mean_interband_ε2_from_800_to_2500_nm": 36}, "ground_state": {"method": "r²SCAN", "program": "dft", "energy_above_hull_meV_per_atom": 3, "magnetic_order": "none"}, "notes_on_the_results": {"notes": ["The free electrons' plasma energy is 6.85 eV (7.2 at 25° from c, 6.8 along b and 6.6 at 40° from a). The mean ε₁ first rises through zero at 10.59 eV, but with an ε₂ of 2.0 that is too damped to count as a plasmon. With such a loss a zero counts only if its width is under a fifth of its energy, and this one's width is more than that energy. The mean ε has no plasmon up to 22 eV.", "The mean ε₂ of the transitions between bands is already over 1 at 0.3 eV, the lowest energy that is looked at, so no onset is given.", "At 633 nm, depending on the polarisation, the reflectance runs from 62 to 70%, a contrast of 8 points.", "The absorption of a small sphere of it in water has no strong, clear peak between 0.5 and 5 eV, but rises to 97 μm² per μm³ by 5 eV. The sphere's plasmon needs ε₁ near −3.5 and a small ε₂."]}, "run_times": {"this_property": ["r²SCAN single point with independent-particle optics (6 atoms, 540 k-points, 270-point k-mesh for the optics, 87 bands, k·p interpolation between the k-points): 1.8 min on 4 vCPUs (Intel Xeon)."]}}